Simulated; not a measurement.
{"formula": "FrFe2Cl6", "space_group": "C2", "property": "electric field gradients and quadrupole couplings", "method": {"name": "r²SCAN+U+rVV10 (U = 2.5 eV on Fe)", "program": "dft", "known_error": "In our tests on 74 crystals, none a known magnet or with a U, 83 quadrupole couplings lay typically 10% from the measured ones, but small ones can be far off, and in four salts with nearly degenerate d orbitals Fe's Mössbauer splittings were mostly 1.6 to 3 times too large."}, "notes": ["The gradients are for atoms at rest. Vzz is the tensor's principal value of largest size. A coupling is the size of eQVzz/h, for the isotope's tabulated quadrupole moment Q (Stone, IAEA, INDC(NDS)-0833, 2021). A site's number counts its element's sites in the structure's order.", "We haven't compared a gradient at Fr1 and Fr2 with measurement, so the known error doesn't cover it.", "The gradients are those of the magnetic state, whose order, uneven filling of the orbitals or slight distortion can give a site a gradient or an asymmetry that the structure's symmetry forbids. Where it makes a site's atoms differ, the largest is given. An NQR line leaves out the hyperfine field of that order, which would split it.", "The values leave out spin–orbit coupling.", "The remaining notes are on the crystal's structure and ground state.", "Nearly all the compounds of Fr from which the hull is built are copies of like elements' compounds, so a missing competing phase is likelier than usual.", "In our tests on five chlorides and bromides, the gap in r²SCAN with a U was up to 1.5 eV too narrow.", "r²SCAN+U+rVV10 can choose the wrong magnetic order, or give one to a crystal that really has none.", "With a U, an order of the d orbitals can distort a crystal far more than it really does."], "caution": "Some of these results are doubtful; see the notes after them.", "structure": {"cell": {"a": 13.019, "b": 14.987, "c": 6.152, "beta": 99.89}, "sites": [["Fr", "2a", 0, 0, 0], ["Fr", "2b", 0, 0.286, 0.5], ["Fe", "4c", 0.1853, 0.5736, 0.3915], ["Fe", "4c", 0.1944, 0.7238, 0.8787], ["Cl", "4c", 0.112, 0.8392, 0.7094], ["Cl", "4c", 0.1211, 0.4554, 0.2157], ["Cl", "4c", 0.1266, 0.6999, 0.2178], ["Cl", "4c", 0.1315, 0.2146, 0.0413], ["Cl", "4c", 0.1313, 0.5807, 0.719], ["Cl", "4c", 0.1431, 0.0729, 0.549]], "relaxed_in": "r²SCAN+U+rVV10 (U = 2.5 eV on Fe)", "starting_structure": "a guess, made by putting other elements into another crystal's structure, with its cell estimated from like compounds, by learned potentials and a fit to DFT's volumes"}, "values": {"sites": {"Fr1": {"Vzz_1e21_V_per_m2": 14.5, "asymmetry": 0.33}, "Fr2": {"Vzz_1e21_V_per_m2": -11.0, "asymmetry": 0.7}, "Fe1": {"Vzz_1e21_V_per_m2": -3.35, "asymmetry": 0.92}, "Fe2": {"Vzz_1e21_V_per_m2": 12.1, "asymmetry": 0.22}, "Cl1": {"Vzz_1e21_V_per_m2": 8.86, "asymmetry": 0.21, "Vzz_axis": "towards a neighbouring Fe", "isotope": "35Cl", "quadrupole_coupling_size_MHz": 17.5, "highest_NQR_line_MHz": 8.81}, "Cl2": {"Vzz_1e21_V_per_m2": 9.78, "asymmetry": 0.19, "Vzz_axis": "towards a neighbouring Fe", "isotope": "35Cl", "quadrupole_coupling_size_MHz": 19.3, "highest_NQR_line_MHz": 9.72}, "Cl3": {"Vzz_1e21_V_per_m2": 9.77, "asymmetry": 0.82, "Vzz_axis": "at 18° to its shortest bond (to Fe)", "isotope": "35Cl", "quadrupole_coupling_size_MHz": 19.3, "highest_NQR_line_MHz": 10.7}, "Cl4": {"Vzz_1e21_V_per_m2": 7.61, "asymmetry": 0.13, "Vzz_axis": "towards a neighbouring Fe", "isotope": "35Cl", "quadrupole_coupling_size_MHz": 15.0, "highest_NQR_line_MHz": 7.54}, "Cl5": {"Vzz_1e21_V_per_m2": 8.37, "asymmetry": 0.92, "Vzz_axis": "at 20° to its shortest bond (to Fe)", "isotope": "35Cl", "quadrupole_coupling_size_MHz": 16.5, "highest_NQR_line_MHz": 9.37}, "Cl6": {"Vzz_1e21_V_per_m2": 10.2, "asymmetry": 0.12, "Vzz_axis": "towards a neighbouring Fe", "isotope": "35Cl", "quadrupole_coupling_size_MHz": 20.1, "highest_NQR_line_MHz": 10.1}}}, "ground_state": {"method": "r²SCAN+U+rVV10", "program": "dft", "energy_above_hull_meV_per_atom": 104, "magnetic_order": "antiferromagnetic"}, "notes_on_the_results": {"notes": ["By Löwdin's projections, Cl2's p orbital along the axis of Vzz holds 1.74 electrons, and the two across it 1.90 each on average; Cl3's p orbital along the axis of Vzz holds 1.75 electrons, and the two across it 1.90 each on average; Cl6's p orbital along the axis of Vzz holds 1.75 electrons, and the two across it 1.91 each on average. These counts move charge from anions to cations, so they compare only between sites with like neighbours, and to about 0.03 electron. In our tests an imbalance of under 0.2 electron followed the gradient poorly.", "Where the asymmetry is near 1, Vzz's sign and axis say little.", "The remaining notes are on the crystal's structure and ground state.", "The crystal's relaxation began in space group C2/c with 18 atoms in the primitive cell, and didn't keep that symmetry.", "The electrons with a U may settle in several states, and this is the lowest that a search found in this cell."]}, "run_times": {"this_property": ["r²SCAN+U+rVV10 single point with electric field gradients (18 atoms, 72 k-points, spin-polarised): 3.2 min on 16 vCPUs (Intel Xeon).", "r²SCAN+U+rVV10 single point (18 atoms, 72 k-points, spin-polarised): 4.0 min on 16 vCPUs (Intel Xeon).", "Together these used 1.9 vCPU-hours."]}}